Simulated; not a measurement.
{"material": "amorphous SiO₂/largely crystalline HfO₂ with an oxide layer of 75% Tc and 25% Nb", "family": "dipole layers between amorphous silica and largely crystalline hafnia", "design": {"dopant": "Nb", "codopant": "Tc", "share": 75}, "added_cations_1e14_per_cm2": {"Nb": 1.81, "Tc": 5.44}, "method": "Learned potentials made this structure. NEP89 quenched the two films, and PET-MAD relaxed them, and then, with every mass set to 25 u, melted the middle of the stack at 5000 K, held it at 3200 K for 4.5 ps, cooled it to 1400 K in 9 ps and then to 100 K, and relaxed it. r²SCAN at 500 eV (PAW, Γ point, dipole correction) then relaxed it for up to 12 steps, towards 0.12 eV/Å. Atoms tagged 0 stayed where the potentials put them, and those tagged 2 moved as one body. The undoped stacks' and crystalline oxides' values were calculated beforehand in the DFT code, with the same PAW files. A threshold shift is the vacuum step of a blank, which is the same stack with a layer of HfO₂, less this stack's. In trials with Tc alone, no chain of bonds joined the silica to the hafnia in 8 of 11 cells. The shift of such a cell is that of two separate faces with the oxide between them, and not of a bonded gate stack.", "check_against_measurements": "This method missed its check: for six elements, differences between mean shifts were 0.32 V off, where 0.25 was allowed and predicting no change gives 0.44. That supports a large change's direction, and not its size. The other quantities are unchecked. No measured shift was compared for Nb. No measured shift was compared for Tc.", "limits": "There is no silicon channel, gate metal or fixed charge, and the layer was put at the interface by hand. The potentials have no explicit long-range electrostatics. PET-MAD's energies favour large dipoles more than r²SCAN's do, so it probably exaggerates differences between layers. The slab's free faces can set its gap. The melt's height is fixed by an assumed volume for each oxide, which the added thickness mostly repeats.", "note": "This is one small glass. Its step scatters from glass to glass by 0.6 to 1.2 V, depending on the layer, so only the mean of many is a prediction. A state's shares are as the DFT code divides it among the atoms, and another division would give other shares.", "zero_of_the_shifts": "The blank only adds HfO₂ to HfO₂, which should shift nothing, yet its vacuum step lies 0.26 ± 0.05 V from that of the stack with no layer, for an unknown cause. So the zero of these shifts is unsure by about that much, and those from the blank were mostly more negative than the measured ones.", "r2SCAN": {"vacuum_step_hafnia_less_silica_eV": -1.381, "slab_gap_eV": 1.659, "highest_filled_state_shares": {"O": 0.94, "Si": 0.0, "Hf": 0.06, "Nb": 0.0, "Tc": 0.0}, "lowest_empty_state_shares": {"O": 0.49, "Si": 0.0, "Hf": 0.03, "Nb": 0.0, "Tc": 0.48}, "threshold_shift_V": -0.036, "largest_force_left_eV_per_angstrom": 1.177, "dopants": {"Nb": {"effective_coordination_number": 3.6, "oxygen_bond_angstrom": 1.845, "share_of_its_oxygens_on_Si": 0.75, "share_of_its_oxygens_on_Hf": 0.0}, "Tc": {"effective_coordination_number": 3.91, "oxygen_bond_angstrom": 1.725, "share_of_its_oxygens_on_Si": 0.08, "share_of_its_oxygens_on_Hf": 0.44}}, "Si_O_Si_bridges": 44, "oxygens_on_one_Si": 8, "O_O_bonds": 0}, "structure_from_the_learned_potentials": {"cell_angstrom": [10.5, 10.5, 32.0], "elements": "O O O O O O Si O O O O O Si Si O O Si O O Si O O Si Si O O O Si O Si Si O O O O O Si O O O Si O O Si Si Si O Si Si Si Si Si O O Si Si O O O O O Si O O Si O O O O O O O Hf O Hf Hf O Hf Hf Hf O Hf O O O O O O O Hf Hf O Hf Hf O O O O Hf O O O Hf O O O O Hf O O O O O Hf O O O Hf Hf Hf O Hf O O O Hf Hf O O O O O O O O O O Hf Hf O O O Hf O O O O Nb O O O Tc O O O O O O O Tc Tc O O O O O Tc O O O O Tc O Tc O O Nb O", "tags": "1101110100001111010000111111010101100110101000101111100111111001100000012111212122221221212121112122112121121112211121111222212211221222212111221111111111111111111111111111111111", "positions_angstrom": [[8.226, 4.22, 11.278], [2.46, 0.329, 12.861], [5.738, 10.232, 6.394], [4.021, 7.32, 13.59], [2.918, 3.512, 11.531], [4.201, 0.612, 10.867], [6.43, 6.566, 7.622], [9.028, 6.784, 11.0], [1.25, 0.537, 7.507], [0.655, 1.933, 5.387], [3.642, 8.702, 6.832], [6.142, 5.999, 9.144], [4.492, 4.019, 11.664], [5.017, 6.656, 10.157], [10.047, 1.339, 9.187], [4.866, 9.717, 12.933], [0.728, 7.141, 8.023], [2.204, 1.742, 9.582], [9.621, 7.134, 5.477], [8.644, 1.46, 8.362], [10.139, 5.967, 7.781], [3.02, 0.403, 5.714], [2.465, 7.06, 13.214], [8.334, 0.381, 12.326], [6.575, 7.956, 13.738], [7.532, 1.664, 11.801], [8.163, 9.592, 11.271], [1.612, 4.213, 12.228], [0.461, 9.756, 5.282], [5.217, 8.154, 12.863], [0.999, 1.764, 8.544], [4.315, 5.462, 10.933], [2.16, 6.698, 7.371], [1.089, 7.259, 9.57], [5.728, 3.319, 10.854], [4.944, 6.432, 6.908], [1.363, 0.512, 5.891], [7.723, 2.464, 9.29], [7.811, 10.306, 13.789], [7.773, 0.113, 8.136], [3.21, 0.445, 9.639], [8.379, 9.39, 5.965], [4.732, 4.902, 18.172], [7.14, 9.61, 7.022], [4.124, 10.233, 6.772], [3.674, 7.267, 7.543], [4.665, 1.873, 13.076], [10.28, 2.947, 6.372], [9.207, 8.34, 11.481], [7.955, 8.714, 14.104], [1.52, 8.445, 10.563], [7.308, 2.935, 10.8], [1.299, 7.539, 14.254], [0.056, 8.493, 7.428], [9.87, 8.713, 5.975], [4.047, 0.533, 12.49], [0.1, 9.004, 11.057], [2.338, 7.843, 11.795], [4.848, 4.295, 13.223], [8.658, 8.063, 15.414], [7.506, 1.761, 20.635], [9.252, 5.818, 6.424], [8.962, 2.128, 6.91], [5.505, 7.696, 11.312], [9.366, 5.299, 11.712], [9.746, 4.379, 5.781], [3.961, 7.389, 9.138], [6.796, 8.162, 7.686], [7.65, 5.815, 6.83], [4.055, 0.388, 8.265], [0.745, 3.134, 7.687], [2.313, 9.612, 9.806], [5.289, 6.694, 25.188], [8.751, 6.896, 23.033], [5.336, 8.782, 20.131], [7.203, 8.112, 22.662], [5.288, 2.81, 26.662], [8.729, 0.123, 21.556], [3.538, 4.106, 26.292], [2.023, 0.441, 21.361], [1.789, 2.811, 26.664], [7.04, 9.357, 26.289], [0.039, 0.328, 24.903], [7.038, 2.857, 24.707], [3.475, 5.119, 22.202], [5.291, 8.062, 26.659], [5.288, 0.003, 26.714], [0.043, 1.175, 21.314], [3.537, 2.856, 24.707], [3.702, 3.33, 19.154], [3.539, 9.357, 26.289], [1.703, 6.875, 22.986], [7.036, 4.106, 26.291], [1.881, 5.624, 21.095], [6.8, 9.698, 21.419], [1.984, 1.678, 23.048], [3.539, 0.329, 24.9], [1.857, 7.882, 18.106], [8.787, 6.693, 25.189], [0.042, 8.107, 24.703], [4.062, 9.777, 18.705], [2.321, 4.667, 19.449], [0.039, 9.354, 26.29], [8.859, 9.393, 23.068], [3.54, 5.579, 24.902], [9.469, 5.575, 13.332], [5.301, 1.874, 22.971], [1.788, 6.693, 25.187], [8.506, 5.992, 19.132], [4.874, 3.715, 20.727], [6.666, 10.213, 18.91], [8.789, 8.062, 26.66], [8.788, 0.003, 26.718], [7.0, 3.061, 22.534], [3.792, 4.46, 15.536], [8.334, 1.707, 17.917], [0.04, 2.854, 24.709], [10.467, 2.744, 22.627], [10.446, 8.028, 22.468], [3.689, 3.074, 22.498], [8.606, 1.576, 23.059], [5.29, 1.443, 25.189], [3.54, 8.106, 24.705], [1.788, 5.252, 26.714], [5.288, 5.253, 26.716], [5.341, 5.646, 21.459], [1.789, 1.443, 25.191], [8.79, 2.812, 26.664], [8.917, 3.974, 22.361], [5.719, 4.482, 23.041], [8.785, 5.252, 26.718], [7.037, 5.579, 24.902], [0.452, 0.848, 15.162], [7.042, 8.107, 24.704], [1.788, 8.061, 26.658], [7.041, 0.331, 24.901], [1.79, 0.002, 26.717], [3.313, 8.151, 22.581], [0.038, 4.107, 26.293], [3.888, 9.713, 21.408], [5.266, 7.247, 23.073], [9.823, 9.092, 20.802], [8.791, 1.444, 25.192], [0.036, 5.579, 24.904], [3.117, 1.828, 17.845], [1.32, 3.97, 22.016], [10.203, 5.954, 21.188], [10.062, 6.796, 14.734], [3.086, 2.037, 20.724], [5.668, 2.331, 18.51], [5.046, 0.232, 16.359], [0.778, 8.644, 19.134], [0.349, 4.707, 11.29], [9.64, 3.647, 19.736], [3.951, 7.192, 20.81], [10.314, 5.839, 16.125], [1.433, 10.261, 19.42], [5.644, 7.59, 18.427], [2.162, 5.491, 13.039], [7.043, 1.403, 18.923], [3.644, 0.219, 17.273], [2.456, 9.905, 16.434], [6.573, 7.242, 20.903], [5.778, 2.703, 15.543], [3.12, 1.987, 15.051], [1.013, 3.14, 13.288], [5.131, 6.37, 17.249], [9.895, 0.8, 12.504], [6.384, 6.065, 16.186], [9.856, 8.639, 18.256], [1.264, 7.632, 20.605], [4.395, 3.112, 14.682], [7.161, 4.585, 20.858], [8.902, 4.991, 20.418], [1.607, 9.396, 22.632], [3.859, 7.057, 16.42], [0.922, 1.254, 13.566], [9.185, 8.219, 13.104]]}, "structure_after_r2SCAN": {"cell_angstrom": [10.5, 10.5, 32.0], "elements": "O O O O O O Si O O O O O Si Si O O Si O O Si O O Si Si O O O Si O Si Si O O O O O Si O O O Si O O Si Si Si O Si Si Si Si Si O O Si Si O O O O O Si O O Si O O O O O O O Hf O Hf Hf O Hf Hf Hf O Hf O O O O O O O Hf Hf O Hf Hf O O O O Hf O O O Hf O O O O Hf O O O O O Hf O O O Hf Hf Hf O Hf O O O Hf Hf O O O O O O O O O O Hf Hf O O O Hf O O O O Nb O O O Tc O O O O O O O Tc Tc O O O O O Tc O O O O Tc O Tc O O Nb O", "tags": "1101110100001111010000111111010101100110101000101111100111111001100000012111212122221221212121112122112121121112211121111222212211221222212111221111111111111111111111111111111111", "positions_angstrom": [[8.345, 4.184, 11.295], [2.553, 0.468, 12.766], [5.738, 10.232, 6.394], [4.001, 7.474, 13.576], [2.982, 3.598, 11.544], [4.282, 0.62, 10.785], [6.43, 6.566, 7.622], [9.061, 6.765, 11.007], [1.25, 0.537, 7.507], [0.655, 1.933, 5.387], [3.642, 8.702, 6.832], [6.142, 5.999, 9.144], [4.576, 3.991, 11.76], [5.031, 6.676, 10.176], [10.05, 1.332, 9.186], [4.945, 9.858, 12.944], [0.728, 7.141, 8.023], [2.2, 1.736, 9.593], [9.621, 7.134, 5.477], [8.644, 1.46, 8.362], [10.139, 5.967, 7.781], [3.02, 0.403, 5.714], [2.457, 7.114, 13.235], [8.335, 0.369, 12.32], [6.549, 7.965, 13.699], [7.548, 1.663, 11.802], [8.151, 9.585, 11.269], [1.696, 4.262, 12.294], [0.461, 9.756, 5.282], [5.208, 8.264, 12.823], [0.999, 1.764, 8.544], [4.474, 5.51, 11.119], [2.16, 6.698, 7.371], [1.082, 7.257, 9.569], [5.832, 3.41, 10.894], [4.944, 6.432, 6.908], [1.363, 0.512, 5.891], [7.746, 2.474, 9.293], [7.814, 10.296, 13.778], [7.773, 0.113, 8.136], [3.211, 0.444, 9.623], [8.379, 9.39, 5.965], [5.401, 4.932, 18.453], [7.14, 9.61, 7.022], [4.124, 10.233, 6.772], [3.674, 7.267, 7.543], [4.746, 2.068, 12.821], [10.28, 2.947, 6.372], [9.197, 8.333, 11.473], [7.933, 8.7, 14.086], [1.502, 8.448, 10.555], [7.378, 2.947, 10.805], [1.26, 7.575, 14.239], [0.056, 8.493, 7.428], [9.87, 8.713, 5.975], [4.13, 0.638, 12.39], [0.083, 9.009, 11.05], [2.295, 7.83, 11.792], [4.93, 4.293, 13.393], [8.604, 8.044, 15.402], [7.988, 1.527, 19.879], [9.252, 5.818, 6.424], [8.962, 2.128, 6.91], [5.466, 7.83, 11.262], [9.432, 5.305, 11.74], [9.746, 4.379, 5.781], [3.961, 7.389, 9.138], [6.796, 8.162, 7.686], [7.65, 5.815, 6.83], [4.055, 0.388, 8.265], [0.745, 3.134, 7.687], [2.318, 9.618, 9.833], [5.622, 6.493, 24.564], [9.07, 6.649, 22.402], [5.669, 8.612, 19.57], [7.532, 7.869, 22.042], [5.621, 2.609, 26.037], [9.083, -0.121, 20.984], [3.871, 3.905, 25.667], [2.328, 0.202, 20.722], [2.122, 2.61, 26.04], [7.373, 9.156, 25.665], [0.372, 0.126, 24.279], [7.371, 2.655, 24.083], [3.915, 4.802, 21.47], [5.624, 7.861, 26.035], [5.621, -0.199, 26.089], [0.376, 0.964, 20.696], [3.87, 2.654, 24.082], [4.213, 3.046, 18.605], [3.872, 9.156, 25.665], [2.105, 6.635, 22.314], [7.369, 3.905, 25.667], [2.265, 5.366, 20.433], [7.14, 9.506, 20.829], [2.304, 1.409, 22.431], [3.872, 0.127, 24.276], [1.996, 7.796, 17.214], [9.12, 6.491, 24.565], [0.375, 7.906, 24.079], [4.374, 9.405, 18.062], [2.808, 4.358, 18.847], [0.372, 9.153, 25.666], [9.212, 9.141, 22.47], [3.873, 5.378, 24.278], [9.49, 5.562, 13.357], [5.618, 1.69, 22.425], [2.121, 6.491, 24.563], [8.994, 6.01, 18.619], [5.429, 3.18, 20.291], [6.962, 10.042, 18.328], [9.122, 7.86, 26.036], [9.121, -0.198, 26.094], [7.248, 2.883, 21.799], [4.627, 3.86, 16.167], [8.778, 1.319, 17.183], [0.372, 2.653, 24.085], [10.79, 2.533, 21.996], [10.789, 7.752, 21.818], [3.95, 2.79, 21.88], [8.945, 1.369, 22.427], [5.623, 1.242, 24.565], [3.873, 7.904, 24.08], [2.121, 5.051, 26.09], [5.621, 5.051, 26.092], [5.711, 5.378, 20.615], [2.122, 1.241, 24.567], [9.123, 2.611, 26.04], [9.256, 3.725, 21.597], [6.337, 4.49, 22.289], [9.118, 5.051, 26.093], [7.37, 5.377, 24.278], [0.699, 0.77, 15.104], [7.375, 7.906, 24.08], [2.121, 7.86, 26.034], [7.374, 0.129, 24.277], [2.122, -0.199, 26.093], [3.69, 7.948, 21.966], [0.371, 3.905, 25.669], [4.243, 9.534, 20.8], [5.594, 7.103, 22.442], [10.16, 8.837, 20.206], [9.124, 1.243, 24.568], [0.369, 5.378, 24.279], [3.619, 1.443, 17.458], [1.726, 3.719, 21.425], [10.63, 5.7, 20.649], [10.042, 6.802, 14.753], [3.403, 1.816, 20.107], [6.219, 2.245, 17.826], [5.735, -0.041, 16.0], [1.034, 8.431, 18.419], [0.441, 4.759, 11.356], [10.066, 3.569, 18.935], [4.277, 7.008, 20.195], [10.376, 5.862, 16.134], [1.749, 10.004, 18.828], [6.1, 7.457, 17.796], [2.254, 5.516, 13.139], [7.493, 1.17, 18.211], [4.183, -0.059, 16.644], [3.112, 9.654, 15.648], [6.9, 7.047, 20.259], [6.56, 2.433, 14.954], [3.96, 1.589, 15.033], [1.141, 3.151, 13.347], [5.561, 6.015, 16.987], [9.893, 0.785, 12.513], [6.762, 5.571, 15.91], [10.053, 8.611, 17.654], [1.596, 7.327, 19.775], [5.008, 2.928, 14.682], [7.567, 4.344, 20.006], [9.306, 4.819, 19.755], [1.928, 9.13, 21.935], [4.191, 6.487, 16.19], [0.959, 1.259, 13.494], [9.167, 8.208, 13.091]]}, "run_times": ["melt and quench of 2 cells with the learned potential PET-MAD, 64 runs (178 atoms): 2,289 to 5,426 s each on 4 vCPUs (AMD EPYC, Intel Xeon).", "r²SCAN relaxation, 127 runs (178 atoms): 216 to 880 s each on 16 vCPUs (AMD EPYC, Intel Xeon).", "HSE06 single point, 4 runs (178 atoms): 954 to 1,669 s each on 16 vCPUs (AMD EPYC, Intel Xeon)."]}